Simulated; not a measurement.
{"formula": "Zn2GeF8", "space_group": "C2/m", "property": "band gap", "method": {"name": "HSE06, without phonons or spin–orbit coupling, but for the values that name the coupling", "program": "dft", "known_error": "In our tests on 19 halides to which it gave over 6 eV, HSE06 was 2 eV narrower than the measured gap on average."}, "notes": ["HSE06's band edges were sought on its k-mesh, at points where the ground state's bands lie at or near their edges, and where its own levels pointed to a narrower gap. So a place that symmetry doesn't fix is usually taken from those bands, and is only rough.", "Coordinates of k are in the reciprocal axes of the conventional cell."], "values": {"band_gap_eV": 6.38, "gap_type": "indirect", "valence_top_at": "near k = (0.67, 0.06, −0.43)", "conduction_bottom_at": "Γ", "least_direct_gap_eV": 6.88, "least_direct_gap_at": "Γ", "band_gap_with_spin_orbit_eV": 6.38}, "structure": {"cell": {"a": 8.92, "b": 6.624, "c": 4.234, "beta": 90.41}, "sites": [["Zn", "4i", 0.3776, 0, 0.7504], ["Ge", "2a", 0, 0, 0], ["F", "4i", 0.1583, 0, 0.7366], ["F", "4i", 0.3986, 0, 0.257], ["F", "8j", 0.096, 0.1926, 0.2228]], "relaxed_in": "r²SCAN", "starting_structure": "a calculated one from the Alexandria database"}, "ground_state": {"method": "r²SCAN", "program": "dft", "energy_above_hull_meV_per_atom": 64, "band_gap_eV": 4.66, "magnetic_order": "none"}, "notes_on_the_results": {"notes": ["Spin–orbit coupling doesn't change the gap in r²SCAN on this structure, and so is taken not to change HSE06's."]}, "run_times": {"this_property": ["HSE06 single point with band energies (11 atoms, 50 k-points, bands at 3 k-points): 41 s on 16 vCPUs (Intel Xeon).", "r²SCAN+SOC single point with band energies (11 atoms, 80 k-points, with a search for the band edges): 3.4 min on 16 vCPUs (Intel Xeon).", "Together these used 66 vCPU-minutes.", "Of these, the runs added for a study of the band edges with spin–orbit coupling used 55 vCPU-minutes."]}}